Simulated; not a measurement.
{"formula": "La4Ir3Ga", "space_group": "Pmm2", "property": "plasma frequency and Fermi velocity", "method": {"name": "r²SCAN", "program": "The DFT code and BoltzTraP2 26.3.1", "known_error": "In our tests on 28 metals, its plasma frequencies missed the measured ones by 13% in the median and were mostly too high, most of all in the magnets Fe and FeSn, at 1.7 and 2.6 times the measured."}, "notes": ["BoltzTraP2 interpolated the bands from 448 irreducible k-points. The sums over the Fermi surface are at 300 K, without spin–orbit coupling. The plasma frequency is Drude's, unscreened. All electrons are taken to have one mean free path λ, which isn't calculated. Correlations that make electrons heavier are left out."], "values": {"plasma_frequency_eV": 3.11, "rms_fermi_velocity_1e5_m_per_s": 4.27, "resistivity_times_mean_free_path_1e-16_ohm_m2": 23.2, "lowest_plasma_frequency_eV": 2.14, "highest_plasma_frequency_eV": 3.5, "resistivity_times_mean_free_path_along_best_axis_1e-16_ohm_m2": 18.9, "resistivity_times_mean_free_path_along_worst_axis_1e-16_ohm_m2": 40.0}, "structure": {"cell": {"a": 4.057, "b": 4.44, "c": 11.074}, "sites": [["La", "1a", 0, 0, 0], ["La", "1b", 0, 0.5, 0.2957], ["La", "1c", 0.5, 0, 0.5083], ["La", "1d", 0.5, 0.5, 0.7706], ["Ir", "1a", 0, 0, 0.7357], ["Ir", "1b", 0, 0.5, 0.5525], ["Ir", "1c", 0.5, 0, 0.203], ["Ga", "1d", 0.5, 0.5, 0.0823]], "relaxed_in": "r²SCAN", "starting_structure": "a calculated one from the Alexandria database"}, "ground_state": {"method": "r²SCAN", "program": "dft", "energy_above_hull_meV_per_atom": 47, "magnetic_order": "none"}, "notes_on_the_results": {"notes": ["The plasma frequency is 3.50 eV along a, 3.48 along b and 2.14 along c, with a root mean square of 3.11. On their own k-mesh, these sums have 0.51 states per eV and atom at the Fermi level.", "The resistivity times λ is 18.9 × 10⁻¹⁶ Ω m² along b, 19.5 along a and 40.0 along c, with a harmonic mean of 23.2."]}, "run_times": {"this_property": ["r²SCAN single point with band energies (8 atoms, 240 k-points, bands at 80 k-points): 42 s on 4 vCPUs (AMD EPYC).", "r²SCAN single point with band energies, 4 runs (8 atoms, 240 k-points): from 16 s (bands at 189 k-points) to 28 s (bands at 320 k-points) on 16 vCPUs (AMD EPYC), summing to 94 s.", "BoltzTraP2, band interpolation and Boltzmann transport, 3 runs (8 atoms, 6 bands): from 4 s (80 irreducible k-points) to 5 s (448 irreducible k-points) on 4 vCPUs (AMD EPYC), summing to 14 s.", "Together these used 29 vCPU-minutes."]}}